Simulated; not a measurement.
{"property": "adsorption energy", "adsorbate": "In(NMe2)3", "adsorbate_name": "tris(dimethylamido)indium", "adsorbate_formula": "C6H18InN3", "surface": "bare amorphous InGaZnO₄", "series": ["Adsorption of compounds of In on bare amorphous InGaZnO₄, changing the ligands"], "definition": "The energy of the slab with one adsorbate, less those of the relaxed clean slab and the free adsorbate, so that a negative one means binding. It has no zero-point, thermal or spin–orbit term.", "method": "Plane-wave PAW DFT, with a dipole correction and Gaussian smearing of 0.01 eV, extrapolated to none. r²SCAN+rVV10 relaxed the slabs at a cutoff of 570 eV with the Γ point. rev-vdW-DF2, RPBE-D3, HSE06-D3 and ωB97M-V are self-consistent single points on those structures, at 510 eV (570 for ωB97M-V). D3 is the dftd3 library's, with zero damping for RPBE and Becke–Johnson damping for HSE06. The free adsorbate is in a box, at Γ, relaxed from a conformer that the learned potential OrbMol chose. The DFT code's cutoffs are the middle of a smooth edge, and its single points have its search for lower electronic states. The slab's runs have no spin, and that with the adsorbate was tested for a magnetic state.", "slab": "The slab was cut from a glass that the learned potential PET-MAD-S 1.6 quenched from the melt, and that r²SCAN+rVV10 relaxed to zero stress. Its lower part is held, and carries three split water molecules. That potential placed the water, and annealed the slab, and r²SCAN+rVV10 then chose among several forms. Its cell has 51 O, 12 Zn, 12 In, 12 Ga and 6 H, and one adsorbate on one side, which is 0.86 per nm².", "search": "The learned potential PET-MAD with D3 and another learned potential proposed poses from 240 starts and 48 further moves. DFT took a few steps in 10 trials, and went on to relax 2. The search was for the whole molecule, and didn't look for its reactions, whose products may lie much lower. Starts were put in contact, so a barrier may lie between the gas and a structure here.", "known_errors": "Against 25 measured energies of small molecules on bare MgO, TiO₂ and ZnO, r²SCAN+rVV10 passed our check. It missed them by 0.12 eV on average (20% of their mean), always binding too strongly, and changes between like cases by 0.08 eV (23%). The other methods' errors in the energies were 9% in rev-vdW-DF2, 17% in RPBE-D3, 24% in HSE06-D3 and 19% in ωB97M-V. None of those adsorbates had In, so this case counts as unchecked. In 76 adsorptions of molecules on silicon and, less often, its oxide and nitride, mostly weak ones, the mean differences from our values corrected to CCSD(T) were 8% (0.05 eV) for r²SCAN+rVV10, 10% for rev-vdW-DF2, 12% for ωB97M-V, 15% for RPBE-D3 and 17% for HSE06-D3. In 70 random cases, two searches that were at least as thorough as this one differed by over 0.05 eV in five (by up to 1.2 eV, or about 50%), and in a sixth only one of them found a minimum with the molecule whole. So a lower structure is missed in a few per cent or more. In 25 cases, 1.3 to 2 times the area moved the energy by 0.02 eV on average (1%), and 0.19 at most. In 27 cases on nine crystalline faces, a slab half as thick again moved it by 0.01 eV on average (1%) and 0.08 at most, but on rutile TiO₂(110) the thickness moved it by up to 0.3 eV (12%). ", "notes": ["This is one patch of 1.2 nm² of one glass, whose sites differ from each other and from other patches'.", "The energies count from a single molecule, but its vapour can be largely dimers or larger clusters, from which it would bind less strongly."], "adsorption_energy_eV": {"r²SCAN+rVV10": -4.78, "rev-vdW-DF2": -3.92, "RPBE-D3": -3.73, "HSE06-D3": -4.52, "ωB97M-V": -4.73}, "agreement": "The 5 functionals agree on the sign. They span 1.05 eV, or 22% of r²SCAN+rVV10's value.", "log10_of_the_desorption_rate_per_s": {"about": "Only an estimate, which takes the binding energy for the barrier. Its prefactor of 1e16 per second is assumed, and could be off by two or three powers of ten. Each 0.1 eV of error in the energy is about another, and r²SCAN+rVV10 mostly binds too strongly, so the true rate is probably higher, and may lie outside the range. A reaction may come first.", "150 °C": {"r²SCAN+rVV10": -41, "range_over_the_functionals": [-41, -28]}, "300 °C": {"r²SCAN+rVV10": -26, "range_over_the_functionals": [-26, -17]}}, "in_r²SCAN+rVV10": {"geometry": {"about": "A bond here is a distance within 0.4 Å of the sum of two covalent radii, or 0.3 Å with H.", "binding": "Its In is bonded to 2 O of the surface; 1 of its N is bonded to 1 Zn of the surface; 1 of its N is bonded to 1 In of the surface; 1 of its N is bonded to 1 Ga of the surface.", "bonds_to_the_surface": {"adsorbate In (which had bonds to 3 N) to surface O (which had bonds to 1 Ga and 1 In)": {"ang": [2.15], "bond_index_ICOBI": [0.42]}, "adsorbate N (which had bonds to 2 C and 1 In) to surface Zn (which had bonds to 3 O)": {"ang": [2.03], "bond_index_ICOBI": [0.27]}, "adsorbate In (which had bonds to 3 N) to surface O (which had bonds to 1 Ga, 1 In and 1 Zn)": {"ang": [2.18], "bond_index_ICOBI": [0.41]}, "adsorbate N (which had bonds to 2 C and 1 In) to surface In (which had bonds to 4 O)": {"ang": [2.26], "bond_index_ICOBI": [0.42]}, "adsorbate N (which had bonds to 2 C and 1 In) to surface Ga (which had bonds to 4 O)": {"ang": [2.12], "bond_index_ICOBI": [0.46]}}, "height_of_its_lowest_N_over_the_outermost_O_ang": 0.43, "its_most_changed_bonds_free_and_adsorbed_ang": {"In–N": [[2.036, 2.305], [2.036, 2.251], [2.035, 2.245]], "C–N": [[1.446, 1.475], [1.445, 1.474], [1.446, 1.472], [1.446, 1.471]]}, "largest_move_in_the_slab_but_for_H_ang": {"O": 0.47}, "shortest_distance_to_its_periodic_images_ang": 3.55}, "parts_of_the_energy_eV": {"straining_the_slab": 1.55, "straining_the_adsorbate": 1.99, "between_its_periodic_images_without_the_slab": -0.02, "joining_the_two_in_those_shapes": -8.3}, "rVV10's_term_within_the_whole_eV": -0.95, "bader_charges_e": {"net_on_the_adsorbate's_atoms": 0.26, "at_its_closest_bonds_before_and_after": {"surface O (which had bonds to 1 Ga and 1 In)": [-1.18, -1.29], "surface Zn (which had bonds to 3 O)": [1.28, 1.26], "adsorbate In (which had bonds to 3 N)": [1.54, 1.73], "surface O (which had bonds to 1 Ga, 1 In and 1 Zn)": [-1.27, -1.31]}}, "dipole_of_the_free_adsorbate_debye": 0.94, "shift_of_the_vacuum_level_on_adsorption_eV": -1.59, "other_relaxed_structures": [{"binding": "Its In is bonded to 1 O of the surface; 1 of its N is bonded to 1 Ga of the surface; 1 of its N is bonded to 1 Zn of the surface. Within the slab 1 Ga–O bond opened.", "closest_bonds": ["adsorbate In (which had bonds to 3 N) to surface O (which had bonds to 2 Ga), 2.02 Å", "adsorbate N (which had bonds to 2 C and 1 In) to surface Ga (which had bonds to 4 O), 1.91 Å"], "energy_from_the_same_zero_eV": -4.41}], "structure": {"about": "In Å, from the slab's nearest atom, with z along the outward normal.", "cell_ang": [[10.829, 0.0, 0.0], [0.318, 10.751, 0.0], [0.0, 0.0, 35.0]], "adsorbate": ["In 1.09 2.16 1.73", "C 4.18 0.87 2.60", "N 3.28 2.01 2.46", "C 3.37 2.82 3.69", "H 5.21 1.24 2.77", "H 3.93 0.22 3.45", "H 4.20 0.26 1.70", "H 2.77 3.72 3.60", "H 4.41 3.13 3.87", "H 3.05 2.25 4.57", "C -0.78 4.60 2.48", "N -0.82 3.35 1.70", "C -2.09 2.68 2.03", "H -1.57 5.29 2.16", "H -0.94 4.40 3.54", "H 0.19 5.09 2.37", "H -2.94 3.35 1.81", "H -2.13 2.41 3.09", "H -2.22 1.80 1.41", "C -0.72 -0.22 2.88", "N 0.42 0.03 1.98", "C 1.50 -0.85 2.41", "H -0.96 -1.29 2.89", "H -0.49 0.10 3.91", "H -1.61 0.30 2.55", "H 1.82 -0.63 3.44", "H 1.18 -1.90 2.39", "H 2.38 -0.73 1.78"], "nearest_atoms_of_the_slab": ["Zn 0.00 0.00 0.00", "Ga -0.72 3.51 -0.41", "O 2.03 4.03 1.27", "O 0.40 1.94 -0.32", "In 3.86 3.19 0.62", "O -5.03 3.61 0.69", "O -1.88 -2.74 1.19", "Zn 2.45 -2.51 0.05", "O 1.21 -3.71 0.65", "O -1.89 0.07 -0.48", "O -2.44 3.09 -0.87", "Zn 3.40 -0.15 -0.78", "O 4.13 -1.78 -0.04", "O -0.07 5.30 -0.34", "Ga 1.77 5.30 0.02", "O 1.44 -1.03 -0.92", "Ga -0.33 7.06 0.24", "O 3.12 1.69 -0.62", "Ga -4.28 3.46 -0.92", "Ga -2.32 -1.68 -0.26", "In -2.53 1.37 -2.09", "In 1.64 2.12 -2.11"]}}, "orbital_levels_from_the_vacuum_eV": {"about": "A thin slab's edges differ from a thick crystal's, and may be those of either face. An empty level within 1.2 eV of the vacuum is left out.", "r²SCAN+rVV10": {"clean_slab_over_the_whole_zone": {"highest_filled": -7.22, "lowest_empty": -5.28}, "free_adsorbate": {"highest_filled": -4.65, "lowest_empty": -1.72}, "with_the_adsorbate_on_the_mesh": {"highest_filled": -5.27, "lowest_empty": -3.67, "shares_of_those_on_the_adsorbate": [0.82, 0.03]}}, "HSE06": {"clean_slab_over_the_whole_zone": {"highest_filled": -8.01, "lowest_empty": -4.99}, "free_adsorbate": {"highest_filled": -5.3, "lowest_empty": -1.51}, "with_the_adsorbate_on_the_mesh": {"highest_filled": -5.87, "lowest_empty": -3.35, "shares_of_those_on_the_adsorbate": [0.84, 0.03]}}}, "runs_below": "They are those on the slab with its adsorbate, and any that ran out of memory. The references' had like inputs, and are left out with their warnings. The first steps were stopped after six on purpose, which the DFT code can call a failure.", "run_times": ["run in the DFT code that needed more memory, 2 runs: 40 to 571 s each on 8 vCPUs (AMD EPYC).", "relaxations with a learned potential, and not DFT (121 atoms): 64 s on one shared H100.", "search for poses with the learned potential PET-MAD-S 1.6.0 and D3 (121 atoms): 1,668 s on 16 vCPUs (AMD EPYC).", "r²SCAN+rVV10 first steps from several poses in the DFT code, 3 runs (121 atoms): 466 to 625 s each on 8 vCPUs (Intel Xeon).", "r²SCAN+rVV10 relaxation, 2 runs (121 atoms): 63 to 255 s each on 8 vCPUs (AMD EPYC, Intel Xeon).", "r²SCAN+rVV10 single point, 2 runs (121 atoms): 195 to 253 s each on 8 vCPUs (AMD EPYC, Intel Xeon).", "rev-vdW-DF2 and RPBE single points (121 atoms): 60 s on 8 vCPUs (Intel Xeon).", "HSE06 single point (121 atoms): 589 s on 8 vCPUs (Intel Xeon).", "ωB97M-V single point (121 atoms): 631 s on 16 vCPUs (Intel Xeon)."]}